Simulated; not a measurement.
{"formula": "EuS", "space_group": "Pm-3m", "property": "Bader charges", "method": {"name": "r²SCAN, with Bader's analysis of the density", "program": "our DFT code", "known_error": "In our tests on over 100 crystals, our DFT code's and VASP's mean charges of an element differed by 0.01 e in the median, and by about 0.3 e at most, in perchlorates, where our DFT code's match a calculation with all the electrons."}, "notes": ["A Bader charge is not an oxidation state: in a salt it's usually smaller, and in an alloy it also counts how the atoms share the space.", "Our own script averages the atoms' charges, and gives any maximum of the density on a bond between two like atoms of a non-metal or metalloid to those atoms.", "Electrons between the atoms, as in an electride, count as an atom's unless the density has a maximum there.", "The remaining notes are on the crystal's structure and ground state.", "r²SCAN can make the volume of a compound of divalent Eu 5% too small.", "r²SCAN can choose the wrong magnetic order in a metal."], "caution": "The crystal's structure or ground state is in some doubt; see the notes after the results.", "structure": {"cell": {"a": 3.581}, "sites": [["Eu", "1a", 0, 0, 0], ["S", "1b", 0.5, 0.5, 0.5]], "relaxed_in": "r²SCAN", "starting_structure": "a calculated one from the Open Quantum Materials Database"}, "values": {"mean_charges_e": {"Eu": 1.42, "S": -1.42}, "mean_basin_volumes_Å3": {"Eu": 19.4, "S": 26.6}}, "ground_state": {"method": "r²SCAN", "program": "our DFT code", "energy_above_hull_meV_per_atom": 334, "magnetic_order": "ferromagnetic"}, "notes_on_the_results": {"notes": ["The remaining notes are on the crystal's structure and ground state.", "The crystal lies 334 meV per atom above another structure of this formula, a measured one (COD 8104348) in space group Fm-3m.", "r²SCAN puts europium's filled 4f states too high, which often closes a gap, and then makes its magnetic order unreliable. In that functional the crystal's electrons nearly fill whole bands, so the real one may well be a semiconductor."]}, "run_times": {"this_property": ["Our DFT code, r²SCAN single point with Bader charges (2 atoms, 6,912 k-points, spin-polarised): 21 s on 4 vCPUs (AMD EPYC)."]}}